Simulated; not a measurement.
{"formula": "AgSnVO5", "space_group": "C2/c", "property": "dielectric response", "method": {"name": "r²SCAN perturbation theory, at 0 K", "program": "dft"}, "notes": ["The indices and the reflectance, at normal incidence, hold well below the gap and above the vibrations, and the polarisability is by Clausius and Mossotti's relation. A single permittivity is a mean over directions, and the single index and the reflectance follow from the mean electronic permittivity. The principal indices are listed lowest first, and the birefringence is their spread.", "Tensors have x along a and y in the plane of a and b, and a Born tensor is that of the atom at its site's listed position, with a row for each direction of the field. An element's sites are numbered in the structure's order.", "The listed frequencies are harmonic, at Γ and transverse, with each degenerate set given once, and a negative one is imaginary. Stability away from Γ wasn't calculated.", "The values leave out spin–orbit coupling.", "The remaining notes are on the crystal's structure and ground state.", "r²SCAN puts Cu's and Ag's filled d levels too high, so such a compound's gap is typically 0.8 to 1.5 eV too narrow, and can close."], "caution": "Some of these results are doubtful; see the notes after them.", "structure": {"cell": {"a": 7.106, "b": 9.016, "c": 7.356, "beta": 113.69}, "sites": [["Ag", "4e", 0, 0.3307, 0.25], ["Sn", "4a", 0, 0, 0], ["V", "4e", 0, 0.6734, 0.25], ["O", "4e", 0, 0.0801, 0.25], ["O", "8f", 0.0937, 0.2123, 0.6206], ["O", "8f", 0.1925, 0.4366, 0.9112]], "relaxed_in": "r²SCAN", "starting_structure": "a calculated one from the Alexandria database"}, "values": {"static_permittivity": null, "electronic_permittivity": 4.41, "ionic_permittivity": null, "refractive_index": 2.1, "principal_refractive_indices": [2.051, 2.069, 2.177], "birefringence": 0.126, "reflectance_below_the_gap": 0.126, "electronic_polarisability_Å3_per_formula_unit": 13.7, "static_permittivity_tensor": null, "electronic_permittivity_tensor": [[4.23, 0, -0.04], [0, 4.74, 0], [-0.04, 0, 4.26]], "born_charges_e": [{"site": "Ag", "mean": 1.27, "tensor": [[1.15, 0, 0.01], [0, 1.54, 0], [-0.03, 0, 1.11]]}, {"site": "Sn", "mean": 4.9, "tensor": [[4.74, 1.01, -0.2], [0.99, 5.0, -0.19], [0.98, -0.25, 4.95]]}, {"site": "V", "mean": 3.92, "tensor": [[3.59, 0, 0.48], [0, 4.49, 0], [-0.55, 0, 3.68]]}, {"site": "O1", "mean": -1.94, "tensor": [[-1.57, 0, 0.6], [0, -1.78, 0], [0.34, 0, -2.46]]}, {"site": "O2", "mean": -2.0, "tensor": [[-1.65, 0.97, 0.72], [0.94, -2.49, -1.12], [0.75, -1.17, -1.86]]}, {"site": "O3", "mean": -2.08, "tensor": [[-2.31, -1.05, -1.17], [-1.08, -2.14, -0.99], [-1.12, -0.76, -1.78]]}], "infrared_active_frequencies_cm-1": [46, 62, 94, 106, 146, 164, 173, 213, 214, 215, 248, 270, 280, 341, 383, 388, 413, 413, 476, 742, 791, 799, 801, 876], "permittivity_that_each_adds": null, "other_optical_frequencies_cm-1": [-40, 48, 65, 104, 111, 158, 196, 233, 240, 275, 316, 373, 378, 395, 402, 468, 658, 760, 762, 884, 893], "highest_polar_longitudinal_frequency_cm-1": 915}, "ground_state": {"method": "r²SCAN", "program": "dft", "energy_above_hull_meV_per_atom": 33, "magnetic_order": "none"}, "notes_on_the_results": {"notes": ["The static permittivity is too unsure to count as a result. A vibration at Γ is imaginary, at 40i cm⁻¹, so in r²SCAN the crystal would distort, unless zero-point motion or heat holds it. The ions' response holds only at a minimum. Moving the atoms along the vibration at 40i cm⁻¹ would lower the space group to P-1. As calculated, the static permittivity would be 11.0 along b, and from 11.1 to 14.1 in the plane of a and c, with a mean of 12.1.", "The lowest optical vibration's kinetic energy is 72% O, 15% Ag and 14% V, and the highest one's 81% O and 19% V.", "By site, the lowest vibration's kinetic energy is 48% O3, 18% O2, 15% Ag and 14% V.", "The structure's symmetry forbids piezoelectricity."], "on_the_method": {"known_error": "In our tests against measurements, in r²SCAN, electronic permittivities under 5, in transition metals' compounds, were typically 10% off (4 crystals)."}}, "run_times": {"this_property": ["r²SCAN DFPT Γ-point phonons, permittivity and Born charges with their ground state (16 atoms, 84 k-points, further k-points of its own for the field's response): 1.9 min on 16 vCPUs (Intel Xeon)."]}}